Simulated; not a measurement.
{"material": "LaSi₂ on AlSb(110)", "family": "semiconductors under one contact", "design": {"semiconductor": "AlSb", "face": "(110)", "contact": "LaSi2"}, "name": "LaSi₂ on AlSb(110)", "semiconductor": "AlSb", "semiconductor_face": "(110)", "contact": "LaSi2", "contact_structure": "ThSi₂ type", "contact_space_group": "I4_1/amd", "spin": "none, so any magnetic order is left out", "terminating_element": null, "segregated_element": null, "method": "Periodic cells of alternating semiconductor and contact, each with two interfaces and its own orientation of the contact, which takes the strain. The learned potential PET-MAD chose each cell's endings and arrangement. Our DFT code then relaxed all but the semiconductor's middle in r²SCAN (PAW, 480 eV). A barrier joins r²SCAN's Fermi level to the bulk's HSE06 band edges through the electrostatic potential in that middle, with spin–orbit coupling in the valence edge. It and the interface energy are means of the cell's two interfaces. The interface energy is against the bulk semiconductor and the strained contact, whose strain energy is the learned potential's, at the chemical potentials given, which are in the middle of any range that is left free, and against the pure element for any added atoms. That with no reservoir has each cell at the potentials that favour it least, of those that the two crystals allow. A relaxation has settled once its forces are under 0.12 eV/Å and the next step promises under 0.03 eV, or once they are under 0.35 eV/Å and two steps have gained under 0.03 eV.", "check_against_measurements": {"summary": "The calculated electron barriers were compared with 84 published values, for cleanly laid metals and a few silicides on 16 semiconductors, and their difference between two semiconductors under one contact was 0.42 eV off (root mean square), or 0.38 eV without two partly finished cases. Diamond, SiC, GaN and ZnO were then set aside, as their barriers had been 0.6 to 1.2 eV off in separate checks of changing the contact, and on the other eleven it was 0.30 eV off, against 0.58 eV for predicting none, with barriers that were 0.16 eV too low on average, and nearly 0.4 eV on ZnS, ZnTe and CdTe. The difference between two contacts on one III–V crystal was worse than predicting none, and so was that between two nitrides or other such compounds on Si or Ge. On Ge, counting a later comparison, six of the seven contacts that were calculated under 0.35 eV measure 0.49 to 0.60. The ordered alloys, InAs, GaSb, AlSb, AlP, BP, BAs, BeTe, CdSe, the polar faces of CdS, compound contacts on any of these but Si and Ge, hole barriers, interface energies and the effect of changing the face are unchecked.", "properties": {"electron barrier": {"bar": "missed, with an error in a change of 0.42 eV, against a bar of 0.40 and 1.50 for predicting no change, once two partly finished cases are counted", "least_change_taken_as_resolved": "0.45 eV"}}, "failed": {"a barrier's change between two contacts on one III–V crystal": "an error in a change of 0.22 eV, against a bar of 0.40 and 0.17 for predicting no change", "a barrier's change between two nitrides or other such compounds on Si or Ge": "an error in a change of 0.36 eV, against a bar of 0.40 and 0.26 for predicting no change"}}, "notes": ["every interface is clean and at 0 K; the search lets the outer 3 to 4 Å of each crystal mix, which for a reactive metal can take up most or all of the contact, as that may be only 11 Å thick", "the search is short and can miss the lowest arrangement, and the barriers have no image lowering or band bending", "the k-mesh is shifted to leave out the zone's centre, so states at a band's very edge aren't sampled; a negative barrier means that the Fermi level lies in the band, and its size is rough", "VASP supplied the band edges' small steps from the k-mesh to the true extrema, and the spin–orbit shift"], "caution": "Some of these results are doubtful; see the notes after them.", "electron_barrier_eV": 0.77, "hole_barrier_eV": 0.8, "hse06_band_gap_eV": 1.57, "interface_energy_J_per_m2": 0.13, "interface_energy_with_no_reservoir_J_per_m2": 0.75, "values_are": "means over the cells", "cells_without_a_result": 0, "barrier_standard_error_eV": 0.08, "barrier_standard_error_is": "from these cells' scatter", "chemical_potentials_against_the_elements_eV": {"Al": -0.27, "Sb": -0.27, "La": -1.06, "Si": -0.53}, "cells": [{"contact_face": "(001)", "contact_strains_percent": [-0.1, -5.9], "area_angstrom2": 108.0, "formula": "Al52La31Sb55Si49", "electron_barrier_eV": 0.61, "hole_barrier_eV": 0.96, "interface_energy_J_per_m2": 0.12, "k_mesh": [4, 2, 1], "largest_force_eV_per_angstrom": 0.231, "relaxation_settled": true, "thickest_mixed_layer_angstrom": 2.1, "contact_atoms": 80, "contact_atoms_over_3.6_angstrom_from_the_semiconductors": 62, "structure_from_the_learned_potential": {"lattice_angstrom": [[8.74, 0.0, 0.0], [0.0, 12.361, 0.0], [-0.005, 2.661, 46.316]], "species": ["Si", "Si", "Si", "Si", "Si", "Si", "Si", "Si", "Si", "Si", "Si", "Si", "La", "La", "La", "La", "La", "La", "Si", "Al", "Sb", "Sb", "Al", "Al", "Sb", "Sb", "Al", "La", "Sb", "Al", "Al", "Sb", "Al", "Al", "Sb", "Sb", "Al", "Sb", "Sb", "Al", "Sb", "Sb", "Al", "Al", "Sb", "Al", "Al", "Sb", "Sb", "Al", "Al", "Sb", "Al", "Al", "Al", "Al", "Sb", "Sb", "Sb", "Sb", "Al", "Al", "Al", "Al", "Sb", "Sb", "Sb", "Sb", "Al", "Al", "Al", "Al", "Sb", "Sb", "Sb", "Sb", "Al", "Al", "Al", "Al", "Sb", "Sb", "Sb", "Sb", "Al", "Al", "Al", "Al", "Sb", "Sb", "Sb", "Sb", "Al", "Al", "Al", "Al", "Sb", "Sb", "Sb", "Sb", "Al", "Al", "Sb", "Sb", "Al", "Al", "Sb", "Sb", "Sb", "Al", "Al", "Sb", "Sb", "Al", "Al", "Sb", "Al", "Al", "Sb", "Sb", "Al", "Al", "Sb", "Sb", "Sb", "Sb", "Sb", "La", "La", "La", "La", "La", "La", "Si", "Si", "Si", "Si", "Si", "Si", "Si", "Si", "Si", "Si", "Si", "Si", "La", "La", "La", "La", "La", "La", "Si", "Si", "Si", "Si", "Si", "Si", "Si", "Si", "Si", "Si", "Si", "Si", "La", "La", "La", "La", "La", "La", "Si", "Si", "Si", "Si", "Si", "Si", "Si", "Si", "Si", "Si", "Si", "Si", "La", "La", "La", "La", "La", "La"], "cartesian_positions_angstrom": [[2.187, 4.442, -19.348], [2.189, 0.299, -19.345], [2.188, 8.541, -19.319], [6.562, 4.442, -19.303], [6.56, 0.241, -19.305], [6.559, 8.589, -19.257], [6.564, 2.32, -18.133], [2.195, 10.608, -18.09], [2.193, 2.357, -18.106], [2.194, 6.492, -18.069], [6.562, 6.518, -18.022], [6.565, 10.623, -17.973], [4.4, 4.337, -17.082], [8.718, 4.336, -17.08], [0.031, 0.337, -17.015], [4.35, 0.339, -17.012], [4.315, 8.606, -16.862], [0.063, 8.603, -16.862], [6.556, 2.374, -15.762], [6.56, 6.718, -15.488], [4.112, 6.033, -14.493], [0.27, 6.034, -14.491], [6.563, 0.192, -14.484], [2.191, 8.633, -14.356], [4.388, 10.809, -14.274], [-0.001, 10.808, -14.273], [6.564, 9.161, -14.223], [6.561, 4.306, -13.172], [2.194, 1.571, -12.438], [4.202, 12.255, -11.966], [0.182, 12.257, -11.966], [6.563, 1.264, -11.96], [4.302, 6.507, -11.848], [0.076, 6.507, -11.848], [6.56, 7.905, -11.847], [2.19, 8.033, -11.723], [2.192, 2.898, -10.12], [4.351, 4.551, -9.99], [0.033, 4.55, -9.99], [6.561, 3.011, -9.861], [0.008, 10.869, -9.705], [4.369, 10.87, -9.705], [6.557, 9.374, -9.646], [2.188, 9.418, -9.521], [2.187, 1.638, -7.713], [4.39, 6.102, -7.696], [8.726, 6.1, -7.697], [6.557, 1.569, -7.635], [6.56, 7.665, -7.623], [0.029, 0.075, -7.586], [4.342, 0.076, -7.586], [2.189, 7.624, -7.595], [2.185, 3.09, -5.463], [2.185, 9.27, -5.463], [6.555, 3.09, -5.463], [6.555, 9.27, -5.463], [0.0, 10.816, -5.463], [0.0, 4.635, -5.463], [4.37, 10.816, -5.463], [4.37, 4.635, -5.463], [4.37, 6.18, -3.278], [4.37, 0.0, -3.278], [0.0, 6.18, -3.278], [0.0, 0.0, -3.278], [2.185, 1.545, -3.278], [2.185, 7.725, -3.278], [6.555, 1.545, -3.278], [6.555, 7.725, -3.278], [6.555, 9.27, -1.092], [6.555, 3.09, -1.092], [2.185, 9.27, -1.092], [2.185, 3.09, -1.092], [4.37, 4.635, -1.092], [4.37, 10.816, -1.092], [0.0, 4.635, -1.092], [0.0, 10.816, -1.092], [0.0, 0.0, 1.092], [0.0, 6.18, 1.092], [4.37, 0.0, 1.092], [4.37, 6.18, 1.092], [6.555, 7.725, 1.092], [6.555, 1.545, 1.092], [2.185, 7.725, 1.092], [2.185, 1.545, 1.092], [2.185, 3.09, 3.278], [2.185, 9.27, 3.278], [6.555, 3.09, 3.278], [6.555, 9.27, 3.278], [0.0, 10.816, 3.278], [0.0, 4.635, 3.278], [4.37, 10.816, 3.278], [4.37, 4.635, 3.278], [4.37, 6.18, 5.463], [4.37, 0.0, 5.463], [0.0, 6.18, 5.463], [0.0, 0.0, 5.463], [2.185, 1.545, 5.463], [2.185, 7.725, 5.463], [6.555, 1.545, 5.463], [6.555, 7.725, 5.463], [6.548, 3.126, 7.611], [2.183, 9.269, 7.632], [0.011, 4.617, 7.65], [4.35, 4.618, 7.65], [6.553, 9.261, 7.64], [2.179, 3.077, 7.644], [4.373, 10.837, 7.673], [8.737, 10.837, 7.672], [6.553, 7.51, 9.738], [8.699, 0.15, 9.774], [4.396, 0.15, 9.774], [2.182, 7.595, 9.765], [6.548, 1.714, 9.86], [0.024, 6.04, 9.911], [4.338, 6.04, 9.912], [2.178, 1.646, 9.902], [6.544, 9.561, 11.296], [2.171, 9.601, 11.44], [8.673, 10.924, 11.874], [4.415, 10.923, 11.874], [2.178, 3.197, 12.118], [6.549, 3.181, 12.12], [4.37, 4.8, 12.346], [8.729, 4.801, 12.346], [2.18, 0.983, 13.808], [6.549, 0.951, 13.835], [2.181, 8.782, 14.034], [0.03, 11.208, 15.161], [4.338, 11.206, 15.161], [4.364, 3.021, 15.233], [8.74, 3.021, 15.233], [4.422, 6.968, 15.288], [8.682, 6.966, 15.287], [6.549, 9.108, 16.287], [2.18, 5.03, 16.425], [6.55, 4.981, 16.457], [2.181, 0.949, 16.438], [6.551, 0.953, 16.457], [2.18, 9.133, 16.575], [4.366, 0.917, 17.534], [8.736, 0.918, 17.534], [8.658, 9.119, 17.534], [4.442, 9.116, 17.537], [4.359, 5.002, 17.605], [0.003, 5.003, 17.604], [6.555, 7.068, 18.808], [6.556, 2.961, 18.815], [6.555, 11.2, 18.749], [2.185, 7.067, 18.817], [2.186, 2.964, 18.8], [2.185, 11.216, 18.77], [4.373, 5.016, 19.97], [4.378, 0.896, 19.92], [4.369, 9.141, 19.916], [8.736, 5.016, 19.969], [8.735, 0.896, 19.92], [8.741, 9.141, 19.913], [4.38, 7.092, 21.156], [4.369, 2.944, 21.157], [4.381, 11.199, 21.134], [8.732, 7.092, 21.155], [8.743, 2.944, 21.156], [8.732, 11.199, 21.134], [2.182, 5.024, 22.301], [2.182, 0.889, 22.288], [2.182, 9.154, 22.282], [6.552, 5.021, 22.311], [6.552, 0.889, 22.301], [6.552, 9.156, 22.301], [4.374, 7.1, 23.518], [4.37, 2.949, 23.516], [4.374, 11.201, 23.513], [8.729, 7.1, 23.517], [8.734, 2.948, 23.516], [8.73, 11.201, 23.512], [2.181, 7.097, 24.608], [2.182, 2.954, 24.609], [2.182, 11.202, 24.623], [6.552, 7.098, 24.639], [6.552, 2.961, 24.637], [6.552, 11.197, 24.67], [4.377, 9.16, 25.865], [4.371, 5.023, 25.82], [4.369, 0.895, 25.849], [8.735, 9.16, 25.864], [8.74, 5.023, 25.819], [8.743, 0.895, 25.848]]}, "structure_relaxed_in_r2scan": {"lattice_angstrom": [[8.74, 0.0, 0.0], [0.0, 12.361, 0.0], [-0.006, 2.666, 46.258]], "species": ["Si", "Si", "Si", "Si", "Si", "Si", "Si", "Si", "Si", "Si", "Si", "Si", "La", "La", "La", "La", "La", "La", "Si", "Al", "Sb", "Sb", "Al", "Al", "Sb", "Sb", "Al", "La", "Sb", "Al", "Al", "Sb", "Al", "Al", "Sb", "Sb", "Al", "Sb", "Sb", "Al", "Sb", "Sb", "Al", "Al", "Sb", "Al", "Al", "Sb", "Sb", "Al", "Al", "Sb", "Al", "Al", "Al", "Al", "Sb", "Sb", "Sb", "Sb", "Al", "Al", "Al", "Al", "Sb", "Sb", "Sb", "Sb", "Al", "Al", "Al", "Al", "Sb", "Sb", "Sb", "Sb", "Al", "Al", "Al", "Al", "Sb", "Sb", "Sb", "Sb", "Al", "Al", "Al", "Al", "Sb", "Sb", "Sb", "Sb", "Al", "Al", "Al", "Al", "Sb", "Sb", "Sb", "Sb", "Al", "Al", "Sb", "Sb", "Al", "Al", "Sb", "Sb", "Sb", "Al", "Al", "Sb", "Sb", "Al", "Al", "Sb", "Al", "Al", "Sb", "Sb", "Al", "Al", "Sb", "Sb", "Sb", "Sb", "Sb", "La", "La", "La", "La", "La", "La", "Si", "Si", "Si", "Si", "Si", "Si", "Si", "Si", "Si", "Si", "Si", "Si", "La", "La", "La", "La", "La", "La", "Si", "Si", "Si", "Si", "Si", "Si", "Si", "Si", "Si", "Si", "Si", "Si", "La", "La", "La", "La", "La", "La", "Si", "Si", "Si", "Si", "Si", "Si", "Si", "Si", "Si", "Si", "Si", "Si", "La", "La", "La", "La", "La", "La"], "cartesian_positions_angstrom": [[2.188, 4.429, -19.397], [2.188, 0.274, -19.378], [2.188, 8.531, -19.364], [6.558, 4.44, -19.35], [6.558, 0.213, -19.326], [6.559, 8.569, -19.288], [6.558, 2.301, -18.246], [2.188, 10.585, -18.13], [2.188, 2.324, -18.147], [2.188, 6.503, -18.117], [6.558, 6.54, -18.05], [6.558, 10.584, -18.012], [4.402, 4.358, -17.19], [8.714, 4.358, -17.189], [0.0, 0.317, -17.069], [4.375, 0.318, -17.067], [4.307, 8.586, -16.922], [0.07, 8.586, -16.922], [6.558, 2.41, -15.89], [6.558, 6.743, -15.494], [4.141, 5.966, -14.518], [0.236, 5.966, -14.517], [6.558, 0.323, -14.528], [2.188, 8.75, -14.39], [4.396, 10.815, -14.308], [-0.02, 10.815, -14.308], [6.558, 9.171, -14.241], [6.558, 4.083, -13.426], [2.188, 1.586, -12.446], [4.185, 12.225, -11.986], [0.191, 12.225, -11.986], [6.558, 1.182, -11.899], [4.346, 6.496, -11.903], [0.029, 6.496, -11.903], [6.558, 7.949, -11.844], [2.187, 7.993, -11.782], [2.187, 2.929, -10.108], [4.352, 4.576, -9.991], [0.022, 4.576, -9.99], [6.557, 3.042, -9.875], [0.034, 10.856, -9.706], [4.339, 10.857, -9.707], [6.557, 9.398, -9.662], [2.187, 9.353, -9.563], [2.186, 1.637, -7.708], [4.39, 6.105, -7.706], [8.722, 6.105, -7.706], [6.556, 1.574, -7.645], [6.556, 7.684, -7.627], [0.028, 0.075, -7.598], [4.344, 0.075, -7.598], [2.186, 7.62, -7.58], [2.185, 3.09, -5.463], [2.185, 9.27, -5.463], [6.555, 3.09, -5.463], [6.555, 9.27, -5.463], [0.0, 10.816, -5.463], [0.0, 4.635, -5.463], [4.37, 10.816, -5.463], [4.37, 4.635, -5.463], [4.37, 6.18, -3.278], [4.37, 0.0, -3.278], [0.0, 6.18, -3.278], [0.0, 0.0, -3.278], [2.185, 1.545, -3.278], [2.185, 7.725, -3.278], [6.555, 1.545, -3.278], [6.555, 7.725, -3.278], [6.555, 9.27, -1.092], [6.555, 3.09, -1.092], [2.185, 9.27, -1.092], [2.185, 3.09, -1.092], [4.37, 4.635, -1.092], [4.37, 10.816, -1.092], [0.0, 4.635, -1.092], [0.0, 10.816, -1.092], [0.0, 0.0, 1.092], [0.0, 6.18, 1.092], [4.37, 0.0, 1.092], [4.37, 6.18, 1.092], [6.555, 7.725, 1.092], [6.555, 1.545, 1.092], [2.185, 7.725, 1.092], [2.185, 1.545, 1.092], [2.185, 3.09, 3.278], [2.185, 9.27, 3.278], [6.555, 3.09, 3.278], [6.555, 9.27, 3.278], [0.0, 10.816, 3.278], [0.0, 4.635, 3.278], [4.37, 10.816, 3.278], [4.37, 4.635, 3.278], [4.37, 6.18, 5.463], [4.37, 0.0, 5.463], [0.0, 6.18, 5.463], [0.0, 0.0, 5.463], [2.185, 1.545, 5.463], [2.185, 7.725, 5.463], [6.555, 1.545, 5.463], [6.555, 7.725, 5.463], [6.554, 3.135, 7.622], [2.184, 9.258, 7.655], [0.014, 4.633, 7.658], [4.354, 4.633, 7.658], [6.554, 9.27, 7.641], [2.184, 3.086, 7.65], [4.366, 10.843, 7.668], [8.742, 10.843, 7.668], [6.553, 7.521, 9.736], [8.702, 0.148, 9.788], [4.405, 0.148, 9.788], [2.183, 7.61, 9.798], [6.553, 1.721, 9.869], [0.03, 6.042, 9.946], [4.337, 6.042, 9.946], [2.183, 1.655, 9.91], [6.552, 9.596, 11.278], [2.182, 9.589, 11.533], [8.687, 10.927, 11.89], [4.417, 10.927, 11.89], [2.182, 3.201, 12.165], [6.553, 3.187, 12.156], [4.376, 4.817, 12.371], [8.729, 4.817, 12.371], [2.182, 0.978, 13.834], [6.552, 0.962, 13.89], [2.182, 8.739, 14.083], [0.023, 11.206, 15.201], [4.341, 11.206, 15.2], [4.359, 3.03, 15.315], [8.745, 3.03, 15.315], [4.428, 6.927, 15.36], [8.676, 6.927, 15.36], [6.552, 9.087, 16.361], [2.182, 5.028, 16.498], [6.552, 4.965, 16.542], [2.182, 0.96, 16.482], [6.552, 0.971, 16.51], [2.182, 9.112, 16.63], [4.364, 0.903, 17.508], [8.74, 0.903, 17.508], [8.669, 9.121, 17.516], [4.435, 9.121, 17.516], [4.361, 5.01, 17.617], [0.002, 5.01, 17.617], [6.552, 7.07, 18.818], [6.552, 2.944, 18.846], [6.552, 11.197, 18.733], [2.182, 7.064, 18.838], [2.182, 2.958, 18.825], [2.182, 11.216, 18.753], [4.371, 5.012, 20.0], [4.368, 0.892, 19.902], [4.359, 9.152, 19.907], [8.733, 5.012, 20.0], [8.736, 0.892, 19.902], [8.745, 9.152, 19.908], [4.378, 7.101, 21.124], [4.363, 2.929, 21.131], [4.373, 11.206, 21.09], [8.726, 7.101, 21.125], [8.741, 2.929, 21.131], [8.73, 11.206, 21.09], [2.182, 5.017, 22.251], [2.182, 0.882, 22.205], [2.182, 9.157, 22.212], [6.552, 5.011, 22.271], [6.552, 0.879, 22.229], [6.552, 9.164, 22.23], [4.374, 7.089, 23.483], [4.372, 2.945, 23.49], [4.38, 11.188, 23.469], [8.73, 7.089, 23.483], [8.732, 2.945, 23.49], [8.724, 11.189, 23.469], [2.182, 7.102, 24.501], [2.182, 2.937, 24.508], [2.182, 11.202, 24.509], [6.552, 7.092, 24.541], [6.552, 2.938, 24.544], [6.552, 11.188, 24.558], [4.37, 9.156, 25.772], [4.359, 5.008, 25.73], [4.367, 0.883, 25.754], [8.734, 9.156, 25.772], [8.745, 5.008, 25.73], [8.737, 0.883, 25.754]]}}, {"contact_face": "(001)", "contact_strains_percent": [-0.1, -5.8], "area_angstrom2": 108.0, "formula": "Al46La36Sb49Si60", "electron_barrier_eV": 0.89, "hole_barrier_eV": 0.69, "interface_energy_J_per_m2": 0.2, "k_mesh": [4, 2, 1], "largest_force_eV_per_angstrom": 0.084, "relaxation_settled": true, "thickest_mixed_layer_angstrom": 0.0, "contact_atoms": 96, "contact_atoms_over_3.6_angstrom_from_the_semiconductors": 77, "structure_from_the_learned_potential": {"lattice_angstrom": [[0.0, 6.18, 0.0], [-17.48, 0.0, 0.0], [7.968, -2.175, 45.661]], "species": ["Si", "Si", "Si", "Si", "Si", "Si", "Si", "Si", "Si", "Si", "Si", "Si", "La", "La", "La", "La", "La", "La", "Sb", "Sb", "Sb", "Al", "Sb", "Sb", "Al", "Al", "Al", "Sb", "Sb", "Al", "Al", "Al", "Sb", "Sb", "Sb", "Al", "Al", "Sb", "Al", "Al", "Al", "Al", "Sb", "Sb", "Sb", "Sb", "Al", "Al", "Al", "Al", "Sb", "Sb", "Sb", "Sb", "Al", "Al", "Al", "Al", "Sb", "Sb", "Sb", "Sb", "Al", "Al", "Al", "Al", "Sb", "Sb", "Sb", "Sb", "Al", "Al", "Al", "Al", "Sb", "Sb", "Sb", "Sb", "Al", "Al", "Al", "Al", "Sb", "Sb", "Sb", "Sb", "Sb", "Al", "Al", "Al", "Al", "Sb", "Sb", "Sb", "Al", "Sb", "Sb", "Sb", "Sb", "Al", "Al", "Al", "Al", "Al", "Sb", "Al", "Al", "Sb", "Sb", "Sb", "Al", "Sb", "Sb", "La", "La", "La", "La", "La", "La", "Si", "Si", "Si", "Si", "Si", "Si", "Si", "Si", "Si", "Si", "Si", "Si", "La", "La", "La", "La", "La", "La", "Si", "Si", "Si", "Si", "Si", "Si", "Si", "Si", "Si", "Si", "Si", "Si", "La", "La", "La", "La", "La", "La", "Si", "Si", "Si", "Si", "Si", "Si", "Si", "Si", "Si", "Si", "Si", "Si", "La", "La", "La", "La", "La", "La", "Si", "Si", "Si", "Si", "Si", "Si", "Si", "Si", "Si", "Si", "Si", "Si", "La", "La", "La", "La", "La", "La"], "cartesian_positions_angstrom": [[-2.215, 3.385, -15.388], [-10.854, 0.215, -15.374], [-13.815, 3.499, -15.367], [-8.02, 3.392, -15.371], [-5.065, 0.166, -15.353], [-16.731, 0.233, -15.33], [-12.315, 1.846, -14.333], [-0.747, 1.836, -14.306], [-6.533, 1.808, -14.305], [-9.433, 4.879, -14.136], [-3.623, 4.847, -14.126], [-15.266, 5.044, -13.981], [-15.281, 1.966, -13.141], [-3.647, 1.746, -13.087], [-9.419, 1.758, -13.082], [-12.346, 4.89, -13.004], [-0.714, 4.877, -12.997], [-6.53, 4.82, -12.951], [-12.318, 1.668, -11.722], [-0.769, 1.652, -11.694], [-6.532, 1.59, -11.692], [-15.312, 6.076, -10.965], [-8.8, 4.827, -10.131], [-4.304, 4.816, -10.119], [-10.978, 3.22, -9.823], [-2.129, 3.211, -9.811], [-15.288, 2.657, -9.825], [-13.315, 4.583, -9.711], [-17.268, 4.568, -9.689], [-6.558, 3.362, -9.627], [-8.766, 6.142, -7.732], [-4.345, 6.142, -7.73], [-10.929, 1.569, -7.696], [-2.178, 1.565, -7.69], [-6.555, 1.525, -7.678], [-13.098, 6.177, -7.595], [-0.007, 6.183, -7.589], [-15.289, 1.439, -7.493], [-10.925, 3.09, -5.463], [-6.555, 3.09, -5.463], [-2.185, 3.09, -5.463], [-15.295, 3.09, -5.463], [-13.11, 4.635, -5.463], [-8.74, 4.635, -5.463], [-4.37, 4.635, -5.463], [0.0, 4.635, -5.463], [-8.74, 0.0, -3.278], [-4.37, 0.0, -3.278], [0.0, 0.0, -3.278], [-13.11, 0.0, -3.278], [-10.925, 1.545, -3.278], [-6.555, 1.545, -3.278], [-2.185, 1.545, -3.278], [-15.295, 1.545, -3.278], [-6.555, 3.09, -1.092], [-2.185, 3.09, -1.092], [-15.295, 3.09, -1.092], [-10.925, 3.09, -1.092], [-8.74, 4.635, -1.092], [-4.37, 4.635, -1.092], [0.0, 4.635, -1.092], [-13.11, 4.635, -1.092], [-4.37, 0.0, 1.092], [0.0, 0.0, 1.092], [-13.11, 0.0, 1.092], [-8.74, 0.0, 1.092], [-6.555, 1.545, 1.092], [-2.185, 1.545, 1.092], [-15.295, 1.545, 1.092], [-10.925, 1.545, 1.092], [-2.185, 3.09, 3.278], [-15.295, 3.09, 3.278], [-10.925, 3.09, 3.278], [-6.555, 3.09, 3.278], [-4.37, 4.635, 3.278], [0.0, 4.635, 3.278], [-13.11, 4.635, 3.278], [-8.74, 4.635, 3.278], [0.0, 0.0, 5.463], [-13.11, 0.0, 5.463], [-8.74, 0.0, 5.463], [-4.37, 0.0, 5.463], [-2.185, 1.545, 5.463], [-15.295, 1.545, 5.463], [-10.925, 1.545, 5.463], [-6.555, 1.545, 5.463], [-0.0, 4.576, 7.569], [-15.248, 3.119, 7.608], [-2.236, 3.118, 7.609], [-6.552, 3.073, 7.654], [-10.931, 3.073, 7.655], [-13.088, 4.672, 7.683], [-4.392, 4.672, 7.685], [-8.74, 4.626, 7.699], [-0.003, 0.105, 9.569], [-15.321, 1.607, 9.796], [-2.162, 1.605, 9.797], [-6.527, 1.471, 9.834], [-10.954, 1.472, 9.837], [-13.204, 6.145, 9.932], [-4.28, 6.144, 9.935], [-8.742, 6.113, 9.945], [-6.497, 3.248, 11.807], [-10.991, 3.252, 11.811], [-0.005, 4.952, 11.862], [-15.577, 2.976, 12.094], [-1.91, 2.977, 12.094], [-4.148, 4.593, 12.155], [-13.338, 4.601, 12.151], [-8.742, 4.751, 12.31], [-17.479, 1.216, 13.37], [-5.895, 1.248, 13.638], [-11.61, 1.257, 13.644], [-2.968, 1.093, 14.947], [-14.534, 1.137, 14.966], [-11.643, 4.358, 14.992], [-5.895, 4.357, 14.986], [-8.751, 1.142, 15.03], [-17.479, 4.156, 14.968], [-0.015, 1.063, 15.953], [-14.581, 4.254, 16.034], [-2.931, 4.181, 16.042], [-8.76, 4.26, 16.145], [-11.658, 1.242, 16.26], [-5.85, 1.236, 16.26], [-1.497, 2.654, 17.244], [-16.017, 5.76, 17.253], [-4.348, 5.742, 17.282], [-13.158, 2.797, 17.305], [-10.172, 5.803, 17.353], [-7.33, 2.782, 17.359], [-10.212, 2.743, 18.546], [-13.132, 5.817, 18.495], [-16.058, 2.679, 18.443], [-1.467, 5.764, 18.443], [-4.37, 2.713, 18.505], [-7.29, 5.826, 18.531], [-13.141, 2.721, 19.682], [-16.058, 5.795, 19.649], [-1.456, 2.673, 19.644], [-4.374, 5.805, 19.673], [-7.28, 2.722, 19.72], [-10.226, 5.835, 19.721], [-11.687, 4.277, 20.854], [-14.6, 1.167, 20.822], [-0.015, 4.234, 20.813], [-2.911, 1.148, 20.833], [-5.828, 4.273, 20.86], [-8.753, 1.184, 20.869], [-14.593, 4.268, 22.022], [-0.014, 1.159, 22.009], [-2.918, 4.248, 22.02], [-5.832, 1.174, 22.035], [-8.757, 4.277, 22.048], [-11.681, 1.191, 22.033], [-11.676, 4.272, 23.225], [-14.589, 1.174, 23.204], [-0.017, 4.252, 23.2], [-2.923, 1.166, 23.212], [-5.838, 4.271, 23.229], [-8.756, 1.185, 23.234], [-13.133, 5.812, 24.373], [-16.045, 2.71, 24.366], [-1.471, 5.797, 24.364], [-4.381, 2.721, 24.373], [-7.297, 5.82, 24.384], [-10.219, 2.724, 24.385], [-10.214, 5.812, 25.574], [-13.13, 2.712, 25.562], [-16.041, 5.798, 25.56], [-1.474, 2.715, 25.558], [-4.386, 5.82, 25.566], [-7.303, 2.736, 25.571], [-13.131, 5.796, 26.748], [-16.043, 2.711, 26.741], [-1.469, 5.804, 26.739], [-4.393, 2.738, 26.746], [-7.304, 5.832, 26.762], [-10.21, 2.731, 26.761], [-11.659, 1.157, 27.9], [-14.596, 4.253, 27.912], [-0.006, 1.157, 27.903], [-2.944, 4.284, 27.909], [-5.838, 1.197, 27.914], [-8.759, 4.284, 27.93], [-14.592, 1.158, 29.084], [-0.017, 4.255, 29.089], [-2.92, 1.195, 29.074], [-5.85, 4.299, 29.116], [-8.75, 1.217, 29.115], [-11.686, 4.253, 29.094]]}, "structure_relaxed_in_r2scan": {"lattice_angstrom": [[0.0, 6.18, 0.0], [-17.48, 0.0, 0.0], [7.966, -2.173, 45.615]], "species": ["Si", "Si", "Si", "Si", "Si", "Si", "Si", "Si", "Si", "Si", "Si", "Si", "La", "La", "La", "La", "La", "La", "Sb", "Sb", "Sb", "Al", "Sb", "Sb", "Al", "Al", "Al", "Sb", "Sb", "Al", "Al", "Al", "Sb", "Sb", "Sb", "Al", "Al", "Sb", "Al", "Al", "Al", "Al", "Sb", "Sb", "Sb", "Sb", "Al", "Al", "Al", "Al", "Sb", "Sb", "Sb", "Sb", "Al", "Al", "Al", "Al", "Sb", "Sb", "Sb", "Sb", "Al", "Al", "Al", "Al", "Sb", "Sb", "Sb", "Sb", "Al", "Al", "Al", "Al", "Sb", "Sb", "Sb", "Sb", "Al", "Al", "Al", "Al", "Sb", "Sb", "Sb", "Sb", "Sb", "Al", "Al", "Al", "Al", "Sb", "Sb", "Sb", "Al", "Sb", "Sb", "Sb", "Sb", "Al", "Al", "Al", "Al", "Al", "Sb", "Al", "Al", "Sb", "Sb", "Sb", "Al", "Sb", "Sb", "La", "La", "La", "La", "La", "La", "Si", "Si", "Si", "Si", "Si", "Si", "Si", "Si", "Si", "Si", "Si", "Si", "La", "La", "La", "La", "La", "La", "Si", "Si", "Si", "Si", "Si", "Si", "Si", "Si", "Si", "Si", "Si", "Si", "La", "La", "La", "La", "La", "La", "Si", "Si", "Si", "Si", "Si", "Si", "Si", "Si", "Si", "Si", "Si", "Si", "La", "La", "La", "La", "La", "La", "Si", "Si", "Si", "Si", "Si", "Si", "Si", "Si", "Si", "Si", "Si", "Si", "La", "La", "La", "La", "La", "La"], "cartesian_positions_angstrom": [[-2.225, 3.352, -15.385], [-10.854, 0.197, -15.356], [-13.841, 3.527, -15.339], [-8.012, 3.358, -15.359], [-5.079, 0.159, -15.343], [-16.711, 0.214, -15.291], [-12.335, 1.845, -14.312], [-0.729, 1.84, -14.284], [-6.526, 1.8, -14.29], [-9.423, 4.85, -14.146], [-3.619, 4.843, -14.142], [-15.27, 5.001, -13.933], [-15.302, 1.987, -13.176], [-3.646, 1.705, -13.096], [-9.414, 1.721, -13.092], [-12.314, 4.878, -12.98], [-0.727, 4.836, -12.979], [-6.524, 4.794, -12.948], [-12.37, 1.668, -11.722], [-0.746, 1.635, -11.668], [-6.539, 1.577, -11.682], [-15.276, 6.073, -11.046], [-8.803, 4.835, -10.121], [-4.297, 4.826, -10.114], [-10.982, 3.238, -9.836], [-2.115, 3.232, -9.804], [-15.308, 2.616, -9.879], [-13.346, 4.562, -9.703], [-17.246, 4.577, -9.705], [-6.552, 3.376, -9.645], [-8.763, 6.149, -7.74], [-4.345, 6.149, -7.736], [-10.929, 1.573, -7.7], [-2.179, 1.566, -7.681], [-6.554, 1.541, -7.677], [-13.109, 6.182, -7.604], [0.007, 6.187, -7.599], [-15.291, 1.468, -7.502], [-10.925, 3.09, -5.463], [-6.555, 3.09, -5.463], [-2.185, 3.09, -5.463], [-15.295, 3.09, -5.463], [-13.11, 4.635, -5.463], [-8.74, 4.635, -5.463], [-4.37, 4.635, -5.463], [0.0, 4.635, -5.463], [-8.74, 0.0, -3.278], [-4.37, 0.0, -3.278], [0.0, 0.0, -3.278], [-13.11, 0.0, -3.278], [-10.925, 1.545, -3.278], [-6.555, 1.545, -3.278], [-2.185, 1.545, -3.278], [-15.295, 1.545, -3.278], [-6.555, 3.09, -1.092], [-2.185, 3.09, -1.092], [-15.295, 3.09, -1.092], [-10.925, 3.09, -1.092], [-8.74, 4.635, -1.092], [-4.37, 4.635, -1.092], [0.0, 4.635, -1.092], [-13.11, 4.635, -1.092], [-4.37, 0.0, 1.092], [0.0, 0.0, 1.092], [-13.11, 0.0, 1.092], [-8.74, 0.0, 1.092], [-6.555, 1.545, 1.092], [-2.185, 1.545, 1.092], [-15.295, 1.545, 1.092], [-10.925, 1.545, 1.092], [-2.185, 3.09, 3.278], [-15.295, 3.09, 3.278], [-10.925, 3.09, 3.278], [-6.555, 3.09, 3.278], [-4.37, 4.635, 3.278], [0.0, 4.635, 3.278], [-13.11, 4.635, 3.278], [-8.74, 4.635, 3.278], [0.0, 0.0, 5.463], [-13.11, 0.0, 5.463], [-8.74, 0.0, 5.463], [-4.37, 0.0, 5.463], [-2.185, 1.545, 5.463], [-15.295, 1.545, 5.463], [-10.925, 1.545, 5.463], [-6.555, 1.545, 5.463], [0.002, 4.584, 7.58], [-15.251, 3.117, 7.615], [-2.227, 3.12, 7.61], [-6.551, 3.08, 7.657], [-10.928, 3.078, 7.662], [-13.091, 4.672, 7.678], [-4.388, 4.671, 7.677], [-8.74, 4.638, 7.702], [0.003, 0.084, 9.609], [-15.321, 1.603, 9.794], [-2.158, 1.595, 9.778], [-6.521, 1.494, 9.837], [-10.95, 1.497, 9.848], [-13.192, 6.143, 9.938], [-4.283, 6.134, 9.941], [-8.734, 6.128, 9.965], [-6.479, 3.27, 11.823], [-10.98, 3.273, 11.842], [-0.01, 4.984, 11.937], [-15.583, 2.988, 12.1], [-1.899, 2.969, 12.08], [-4.112, 4.609, 12.172], [-13.362, 4.615, 12.159], [-8.73, 4.772, 12.323], [-17.478, 1.271, 13.385], [-5.877, 1.249, 13.633], [-11.624, 1.263, 13.64], [-2.961, 1.07, 14.977], [-14.54, 1.119, 14.98], [-11.64, 4.35, 15.01], [-5.892, 4.336, 15.011], [-8.746, 1.09, 15.026], [-17.499, 4.173, 15.044], [-0.017, 1.076, 15.936], [-14.596, 4.249, 16.056], [-2.949, 4.176, 16.108], [-8.765, 4.238, 16.167], [-11.677, 1.239, 16.249], [-5.846, 1.214, 16.255], [-1.477, 2.629, 17.259], [-16.033, 5.781, 17.249], [-4.373, 5.747, 17.293], [-13.167, 2.793, 17.306], [-10.182, 5.8, 17.334], [-7.327, 2.755, 17.361], [-10.21, 2.742, 18.555], [-13.141, 5.818, 18.497], [-16.053, 2.7, 18.453], [-1.482, 5.757, 18.463], [-4.368, 2.706, 18.532], [-7.302, 5.808, 18.535], [-13.127, 2.721, 19.657], [-16.058, 5.795, 19.626], [-1.469, 2.68, 19.637], [-4.373, 5.8, 19.658], [-7.283, 2.718, 19.702], [-10.224, 5.825, 19.687], [-11.683, 4.282, 20.853], [-14.608, 1.179, 20.814], [-0.014, 4.225, 20.825], [-2.911, 1.146, 20.845], [-5.828, 4.272, 20.874], [-8.759, 1.181, 20.87], [-14.589, 4.262, 22.01], [-0.014, 1.154, 22.015], [-2.92, 4.242, 22.03], [-5.832, 1.169, 22.038], [-8.755, 4.269, 22.045], [-11.678, 1.187, 22.026], [-11.672, 4.27, 23.198], [-14.587, 1.172, 23.162], [-0.008, 4.255, 23.178], [-2.924, 1.153, 23.19], [-5.84, 4.271, 23.214], [-8.752, 1.181, 23.198], [-13.127, 5.811, 24.377], [-16.038, 2.706, 24.359], [-1.469, 5.792, 24.376], [-4.379, 2.718, 24.388], [-7.3, 5.818, 24.393], [-10.21, 2.718, 24.386], [-10.212, 5.815, 25.559], [-13.125, 2.713, 25.541], [-16.038, 5.8, 25.543], [-1.467, 2.722, 25.544], [-4.386, 5.817, 25.551], [-7.301, 2.737, 25.568], [-13.13, 5.785, 26.719], [-16.038, 2.719, 26.702], [-1.469, 5.806, 26.716], [-4.389, 2.73, 26.728], [-7.306, 5.815, 26.742], [-10.204, 2.734, 26.731], [-11.666, 1.163, 27.887], [-14.594, 4.254, 27.908], [0.004, 1.158, 27.898], [-2.945, 4.282, 27.91], [-5.832, 1.19, 27.926], [-8.769, 4.289, 27.951], [-14.589, 1.155, 29.045], [-0.026, 4.24, 29.055], [-2.912, 1.186, 29.046], [-5.848, 4.286, 29.092], [-8.756, 1.211, 29.077], [-11.696, 4.235, 29.066]]}}, {"contact_face": "(001)", "contact_strains_percent": [5.9, -0.1], "area_angstrom2": 81.0, "formula": "Al40La22Sb44Si32", "electron_barrier_eV": 0.8, "hole_barrier_eV": 0.77, "interface_energy_J_per_m2": 0.08, "k_mesh": [4, 2, 1], "largest_force_eV_per_angstrom": 0.078, "relaxation_settled": true, "thickest_mixed_layer_angstrom": 2.6, "contact_atoms": 54, "contact_atoms_over_3.6_angstrom_from_the_semiconductors": 40, "structure_from_the_learned_potential": {"lattice_angstrom": [[0.0, 6.18, 0.0], [-13.11, 0.0, 0.0], [1.446, 1.779, 47.409]], "species": ["Si", "Si", "Si", "Si", "Si", "Si", "Si", "Si", "La", "La", "La", "La", "Sb", "Sb", "Sb", "Sb", "Al", "Al", "Al", "Sb", "Al", "Al", "Sb", "Sb", "Sb", "Al", "Sb", "Sb", "Al", "Al", "Al", "Sb", "Al", "Al", "Sb", "Sb", "Sb", "Al", "Al", "Al", "Al", "Sb", "Sb", "Sb", "Al", "Al", "Al", "Sb", "Sb", "Sb", "Al", "Al", "Al", "Sb", "Sb", "Sb", "Al", "Al", "Al", "Sb", "Sb", "Sb", "Al", "Al", "Al", "Sb", "Sb", "Sb", "Al", "Al", "Al", "Sb", "Sb", "Sb", "Sb", "Al", "Sb", "Al", "Al", "Sb", "Al", "Al", "Sb", "Sb", "Sb", "Al", "Al", "Sb", "Al", "Sb", "Al", "Sb", "La", "Sb", "Sb", "La", "Al", "Sb", "La", "La", "La", "La", "Si", "Si", "Si", "Si", "Si", "Si", "Si", "Si", "La", "La", "La", "La", "Si", "Si", "Si", "Si", "Si", "Si", "Si", "Si", "La", "La", "La", "La", "Si", "Si", "Si", "Si", "Si", "Si", "Si", "Si", "La", "La", "La", "La"], "cartesian_positions_angstrom": [[-5.98, 3.219, -19.374], [-12.596, 3.255, -19.332], [-2.488, 6.26, -19.356], [-9.037, 6.19, -19.294], [-10.851, 1.696, -18.481], [-4.27, 1.701, -18.432], [-1.017, 4.726, -18.154], [-7.444, 4.671, -18.136], [-4.246, 4.786, -17.217], [-10.822, 4.71, -17.128], [-7.555, 1.607, -17.091], [-0.924, 1.573, -17.078], [-10.806, 1.49, -15.934], [-4.256, 1.619, -15.855], [-0.11, 4.72, -14.509], [-8.618, 4.7, -14.461], [-2.37, 3.142, -14.117], [-6.367, 3.135, -14.066], [-10.927, 3.359, -13.957], [-4.376, 4.831, -13.967], [-0.015, 6.101, -12.148], [-8.714, 6.12, -12.136], [-10.925, 1.486, -12.057], [-2.137, 1.551, -11.994], [-6.575, 1.538, -11.963], [-4.354, 0.107, -11.806], [-13.074, 4.64, -9.888], [-8.769, 4.644, -9.886], [-10.923, 3.043, -9.849], [-2.145, 3.106, -9.811], [-6.583, 3.117, -9.801], [-4.358, 4.613, -9.755], [-13.097, 6.165, -7.666], [-8.75, 6.166, -7.665], [-2.163, 1.539, -7.646], [-10.922, 1.542, -7.645], [-6.568, 1.539, -7.644], [-4.367, 6.199, -7.616], [-10.925, 3.09, -5.463], [-6.555, 3.09, -5.463], [-2.185, 3.09, -5.463], [-13.11, 4.635, -5.463], [-8.74, 4.635, -5.463], [-4.37, 4.635, -5.463], [-8.74, 0.0, -3.278], [-4.37, 0.0, -3.278], [-13.11, 0.0, -3.278], [-10.925, 1.545, -3.278], [-6.555, 1.545, -3.278], [-2.185, 1.545, -3.278], [-6.555, 3.09, -1.092], [-2.185, 3.09, -1.092], [-10.925, 3.09, -1.092], [-8.74, 4.635, -1.092], [-4.37, 4.635, -1.092], [0.0, 4.635, -1.092], [-4.37, 0.0, 1.092], [-13.11, 0.0, 1.092], [-8.74, 0.0, 1.092], [-6.555, 1.545, 1.092], [-2.185, 1.545, 1.092], [-10.925, 1.545, 1.092], [-2.185, 3.09, 3.278], [-10.925, 3.09, 3.278], [-6.555, 3.09, 3.278], [-4.37, 4.635, 3.278], [0.0, 4.635, 3.278], [-8.74, 4.635, 3.278], [-13.11, 0.0, 5.463], [-8.74, 0.0, 5.463], [-4.37, 0.0, 5.463], [-2.185, 1.545, 5.463], [-10.925, 1.545, 5.463], [-6.555, 1.545, 5.463], [-4.354, 4.586, 7.604], [-10.962, 3.121, 7.615], [-8.746, 4.613, 7.631], [-6.552, 3.073, 7.646], [-2.164, 3.058, 7.669], [-0.018, 4.667, 7.704], [-8.812, 0.064, 9.727], [-4.337, 6.04, 9.796], [-6.529, 1.465, 9.814], [-10.963, 1.63, 9.82], [-2.182, 1.504, 9.893], [-13.073, 6.181, 9.929], [-6.812, 3.241, 11.85], [-8.879, 4.908, 11.996], [-1.999, 3.182, 11.994], [-4.354, 4.536, 12.035], [-10.945, 3.129, 12.04], [-13.045, 4.795, 12.233], [-4.712, 1.367, 12.916], [-10.956, 1.575, 14.282], [-1.942, 1.95, 14.379], [-8.433, 3.32, 14.588], [-0.022, 0.044, 14.695], [-6.493, 0.319, 15.443], [-12.812, 3.177, 16.618], [-3.033, 0.225, 16.795], [-9.463, 0.309, 16.913], [-5.997, 3.382, 17.078], [-12.913, 0.013, 17.388], [-9.227, 3.446, 17.73], [-2.827, 3.373, 17.807], [-6.118, 0.29, 18.08], [-10.918, 2.031, 18.91], [-1.238, 4.852, 18.868], [-7.807, 4.923, 19.048], [-4.289, 1.887, 19.051], [-1.101, 1.812, 20.022], [-11.087, 5.02, 20.009], [-7.774, 1.868, 20.2], [-4.384, 4.935, 20.191], [-1.118, 4.941, 21.233], [-11.0, 1.909, 21.258], [-7.752, 4.961, 21.384], [-4.411, 1.824, 21.384], [-2.716, 0.328, 22.335], [-12.618, 3.42, 22.294], [-9.43, 0.314, 22.35], [-6.071, 3.401, 22.358], [-2.746, 3.419, 23.496], [-12.628, 0.332, 23.469], [-9.389, 3.413, 23.543], [-6.082, 0.31, 23.54], [-2.783, 0.338, 24.674], [-12.633, 3.433, 24.635], [-9.366, 0.328, 24.694], [-6.081, 3.398, 24.691], [-4.411, 4.928, 25.689], [-1.139, 1.889, 25.695], [-11.014, 4.961, 25.721], [-7.718, 1.875, 25.748], [-4.453, 1.862, 26.886], [-1.128, 4.984, 26.874], [-11.056, 1.871, 26.891], [-7.671, 4.965, 26.904]]}, "structure_relaxed_in_r2scan": {"lattice_angstrom": [[0.0, 6.18, 0.0], [-13.11, 0.0, 0.0], [1.486, 1.756, 47.452]], "species": ["Si", "Si", "Si", "Si", "Si", "Si", "Si", "Si", "La", "La", "La", "La", "Sb", "Sb", "Sb", "Sb", "Al", "Al", "Al", "Sb", "Al", "Al", "Sb", "Sb", "Sb", "Al", "Sb", "Sb", "Al", "Al", "Al", "Sb", "Al", "Al", "Sb", "Sb", "Sb", "Al", "Al", "Al", "Al", "Sb", "Sb", "Sb", "Al", "Al", "Al", "Sb", "Sb", "Sb", "Al", "Al", "Al", "Sb", "Sb", "Sb", "Al", "Al", "Al", "Sb", "Sb", "Sb", "Al", "Al", "Al", "Sb", "Sb", "Sb", "Al", "Al", "Al", "Sb", "Sb", "Sb", "Sb", "Al", "Sb", "Al", "Al", "Sb", "Al", "Al", "Sb", "Sb", "Sb", "Al", "Al", "Sb", "Al", "Sb", "Al", "Sb", "La", "Sb", "Sb", "La", "Al", "Sb", "La", "La", "La", "La", "Si", "Si", "Si", "Si", "Si", "Si", "Si", "Si", "La", "La", "La", "La", "Si", "Si", "Si", "Si", "Si", "Si", "Si", "Si", "La", "La", "La", "La", "Si", "Si", "Si", "Si", "Si", "Si", "Si", "Si", "La", "La", "La", "La"], "cartesian_positions_angstrom": [[-6.028, 3.235, -19.39], [-12.591, 3.264, -19.352], [-2.567, 6.31, -19.358], [-9.162, 6.233, -19.362], [-10.859, 1.686, -18.516], [-4.29, 1.72, -18.444], [-1.063, 4.74, -18.215], [-7.553, 4.74, -18.219], [-4.315, 4.826, -17.252], [-10.853, 4.693, -17.158], [-7.632, 1.614, -17.126], [-0.962, 1.607, -17.097], [-10.851, 1.478, -15.969], [-4.322, 1.688, -15.875], [-0.074, 4.726, -14.499], [-8.574, 4.737, -14.479], [-2.334, 3.153, -14.104], [-6.354, 3.153, -14.039], [-10.877, 3.354, -13.997], [-4.345, 4.83, -13.998], [0.01, 6.097, -12.147], [-8.7, 6.097, -12.126], [-10.9, 1.499, -12.064], [-2.114, 1.542, -11.985], [-6.573, 1.53, -11.946], [-4.34, 0.098, -11.833], [-13.065, 4.643, -9.877], [-8.757, 4.638, -9.865], [-10.913, 3.044, -9.848], [-2.133, 3.107, -9.818], [-6.571, 3.114, -9.798], [-4.35, 4.613, -9.768], [-13.094, 6.167, -7.664], [-8.744, 6.171, -7.661], [-2.164, 1.541, -7.646], [-10.921, 1.541, -7.641], [-6.558, 1.537, -7.638], [-4.359, 6.189, -7.625], [-10.925, 3.09, -5.463], [-6.555, 3.09, -5.463], [-2.185, 3.09, -5.463], [-13.11, 4.635, -5.463], [-8.74, 4.635, -5.463], [-4.37, 4.635, -5.463], [-8.74, 0.0, -3.278], [-4.37, 0.0, -3.278], [-13.11, 0.0, -3.278], [-10.925, 1.545, -3.278], [-6.555, 1.545, -3.278], [-2.185, 1.545, -3.278], [-6.555, 3.09, -1.092], [-2.185, 3.09, -1.092], [-10.925, 3.09, -1.092], [-8.74, 4.635, -1.092], [-4.37, 4.635, -1.092], [0.0, 4.635, -1.092], [-4.37, 0.0, 1.092], [-13.11, 0.0, 1.092], [-8.74, 0.0, 1.092], [-6.555, 1.545, 1.092], [-2.185, 1.545, 1.092], [-10.925, 1.545, 1.092], [-2.185, 3.09, 3.278], [-10.925, 3.09, 3.278], [-6.555, 3.09, 3.278], [-4.37, 4.635, 3.278], [0.0, 4.635, 3.278], [-8.74, 4.635, 3.278], [-13.11, 0.0, 5.463], [-8.74, 0.0, 5.463], [-4.37, 0.0, 5.463], [-2.185, 1.545, 5.463], [-10.925, 1.545, 5.463], [-6.555, 1.545, 5.463], [-4.36, 4.581, 7.59], [-10.931, 3.111, 7.626], [-8.729, 4.622, 7.64], [-6.55, 3.056, 7.662], [-2.165, 3.059, 7.667], [-0.003, 4.644, 7.646], [-8.77, 0.021, 9.791], [-4.337, 6.037, 9.786], [-6.522, 1.489, 9.853], [-10.918, 1.608, 9.812], [-2.182, 1.506, 9.869], [-13.063, 6.193, 9.832], [-6.792, 3.222, 11.956], [-8.862, 4.92, 12.104], [-1.969, 3.179, 11.975], [-4.354, 4.502, 12.009], [-10.948, 3.133, 12.023], [-13.029, 4.811, 12.089], [-4.65, 1.306, 12.965], [-11.059, 1.588, 14.239], [-1.872, 1.939, 14.358], [-8.504, 3.183, 14.648], [-0.026, -0.17, 14.652], [-6.388, 0.417, 15.583], [-12.808, 3.309, 16.662], [-2.858, 0.328, 16.84], [-9.611, 0.23, 16.849], [-5.917, 3.47, 17.036], [-12.734, 0.287, 17.684], [-9.38, 3.378, 17.73], [-2.745, 3.502, 17.874], [-6.001, 0.403, 18.154], [-11.116, 1.842, 18.932], [-1.152, 5.006, 18.982], [-7.821, 4.91, 18.973], [-4.274, 2.002, 19.056], [-1.126, 1.902, 20.144], [-11.065, 4.946, 20.088], [-7.819, 1.875, 20.165], [-4.352, 4.981, 20.227], [-1.124, 4.982, 21.316], [-11.012, 1.883, 21.281], [-7.775, 4.969, 21.313], [-4.456, 1.882, 21.365], [-2.762, 0.366, 22.384], [-12.618, 3.419, 22.365], [-9.43, 0.303, 22.366], [-6.127, 3.422, 22.367], [-2.771, 3.437, 23.534], [-12.613, 0.34, 23.538], [-9.393, 3.414, 23.529], [-6.116, 0.328, 23.522], [-2.787, 0.353, 24.689], [-12.635, 3.425, 24.671], [-9.374, 0.327, 24.675], [-6.076, 3.431, 24.673], [-4.433, 4.98, 25.732], [-1.176, 1.902, 25.76], [-11.004, 4.946, 25.769], [-7.725, 1.888, 25.754], [-4.464, 1.882, 26.886], [-1.144, 5.0, 26.884], [-11.038, 1.859, 26.897], [-7.702, 4.963, 26.873]]}}], "notes_on_the_results": {"notes": ["in cell 3 the two interfaces together are rich in the semiconductor's anions, as the search could choose among a face's endings and add atoms; a real contact with fewer to draw on could have another barrier", "in 2 of its 3 cells the two crystals have mixed, so the interface isn't abrupt: the barrier there is that of the mixed layer found, and not of the contact's own crystal and face, and the interface energy includes the heat of that reaction, as far as this thin cell and short search let it go", "the search could add or remove atoms at the chemical potentials given, as if from a reservoir, and the interface energy includes what that gained; had the two crystals been their only source, with pure elements left over, the same cells would give 0.75 J/m², or less if those elements reacted in turn"]}, "run_times": ["structure search with the learned potential PET-MAD, 4 runs (130 to 191 atoms): 658 to 970 s each on 16 vCPUs (AMD EPYC).", "r²SCAN relaxation in our DFT code, 3 runs (138 to 191 atoms): 229 to 401 s each on 16 vCPUs (AMD EPYC).", "r²SCAN single point in our DFT code (187 atoms): 408 s on 60 vCPUs (AMD EPYC).", "r²SCAN single point in our DFT code (191 atoms): 85 s on 60 vCPUs (AMD EPYC).", "r²SCAN single point in our DFT code (138 atoms): 104 s on 16 vCPUs (AMD EPYC)."]}